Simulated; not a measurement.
{"formula": "Sr3Rh2Zn3", "space_group": "Pnma", "property": "electric field gradients and quadrupole couplings", "method": {"name": "r²SCAN", "program": "dft", "known_error": "In our tests on 74 crystals, 83 quadrupole couplings of various elements lay typically 10% from the measured ones, and within 25% four times in five, though small ones can be far off."}, "notes": ["The gradients are for atoms at rest. Vzz is the tensor's principal value of largest size. A coupling is the size of eQVzz/h, for the isotope's tabulated quadrupole moment Q (Stone, IAEA, INDC(NDS)-0833, 2021). A site's number counts its element's sites in the structure's order."], "caution": "Some of these results are doubtful; see the notes after them.", "values": {"sites": {"Sr1": {"Vzz_1e21_V_per_m2": 7.23, "asymmetry": 0.14, "isotope": "87Sr", "quadrupole_coupling_size_MHz": 53.3, "highest_NQR_line_MHz": 8.88}, "Sr2": {"Vzz_1e21_V_per_m2": -6.39, "asymmetry": 0.75, "isotope": "87Sr", "quadrupole_coupling_size_MHz": 47.1, "highest_NQR_line_MHz": 7.49}, "Rh": {"Vzz_1e21_V_per_m2": 3.07, "asymmetry": 0.82}, "Zn1": {"Vzz_1e21_V_per_m2": -8.06, "asymmetry": 0.73, "Vzz_axis": "along b", "isotope": "67Zn", "quadrupole_coupling_size_MHz": 23.8, "highest_NQR_line_MHz": 6.57}, "Zn2": {"Vzz_1e21_V_per_m2": 7.16, "asymmetry": 0.44, "Vzz_axis": "at 87° to its shortest bond (to Rh)", "isotope": "67Zn", "quadrupole_coupling_size_MHz": 21.1, "highest_NQR_line_MHz": 6.12}}}, "structure": {"cell": {"a": 8.212, "b": 15.431, "c": 6.031}, "sites": [["Sr", "4c", 0.1892, 0.25, 0.1174], ["Sr", "8d", 0.0437, 0.1041, 0.6192], ["Rh", "8d", 0.1191, 0.5998, 0.8873], ["Zn", "4c", 0.3447, 0.25, 0.5694], ["Zn", "8d", 0.1689, 0.0384, 0.116]], "relaxed_in": "r²SCAN", "starting_structure": "a calculated one from the Alexandria database"}, "ground_state": {"method": "r²SCAN", "program": "dft", "energy_above_hull_meV_per_atom": 22, "magnetic_order": "none"}, "notes_on_the_results": {"notes": ["At Sr1, Sr2 and Rh, a coarser mesh of k-points may change the gradient by up to a quarter, or by 0.04 × 10²¹ V/m² where it is small.", "Where the asymmetry is near 1, Vzz's sign and axis say little."]}, "run_times": {"this_property": ["r²SCAN single point with electric field gradients, 2 runs (32 atoms): 91 s (105 k-points) and 1.9 min (140 k-points) on 16 vCPUs (Intel Xeon)."]}}